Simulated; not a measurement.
{"material": "amorphous Al₀.₈La₀.₂O₁.₅ on 4H-SiC", "family": "amorphous insulators on GaN and silicon carbide", "design": {"channel": "4H-SiC", "host": "Al", "guest": "La", "share": 0.2, "nitrogen": 0}, "what": "one periodic stack of amorphous Al₀.₈La₀.₂O₁.₅ and 4H-SiC(0001), with two interfaces", "formula": "Al35La9C120H24O78Si120", "method": "Quenched from the melt with the learned potential PET-MAD, and partly relaxed in r²SCAN with the channel's inner planes held. The barriers use this stack's line-up, HSE06 edges for the channel, and dielectric-dependent PBE0 edges for the vibrating glass. The channel is two mirrored halves, whose backs are capped with hydrogen and face each other across a gap.", "check_against_measurements": {"summary": "Barriers for holes were compared with 18 photoemission values from three groups, mostly of simple oxides on GaN. A change of insulator within one group's values was 0.63 eV off, against 1.03 eV for predicting no change, but among the metal oxides alone it was hardly better than predicting no change. Barriers for electrons failed the same check (1.6 eV off, no better than no change), and oxynitrides, the interface's own dipole and the other properties are unchecked.", "properties": {"barrier for holes": {"bar": "missed, with an error in a change of 0.63 eV, where 0.5 was allowed and predicting no change gives 1.03", "least_change_taken_as_resolved": "0.65 eV"}}, "failed": {"barrier for electrons": "an error in a change of 1.63 eV, against a bar of 0.50 and 1.60 for predicting no change"}}, "known_limit": "Against 12 measured cases on GaN and SiC, ten of this method's conduction edges were within about 0.8 eV, as often high as low. MgO's was about 3 eV too low, and that of an oxide of Al and Ti 1.5 eV too high. So a change in the barrier for electrons between insulators was no better than predicting none.", "caveats": ["By our own rule, a cell is partly crystallised if its cations' strongest Bragg peak is over half a perfect crystal's. Glassy ones have 0.15 to 0.4 of it, and some lie between.", "The hybrid's gaps of these glasses can miss those of real films by about 2 eV either way. Silica's is 9.9 eV against a measured 8.9 (Afanas'ev and Stesmans, 2000), and MgO's barriers on GaN are 2.3 eV for holes and 0.1 for electrons, against a measured 1.2 and 2.8 (Supardan and colleagues, 2019)."], "against_photoemission": "This very pair wasn't compared. In the check's Al₂O₃ on 4H-SiC, the insulator's conduction edge over the channel's valence edge is 0.82 eV below one group's measured value, and the barrier for holes is 0.71 eV above one group's measured value. This design may miss by another amount.", "quench_ps": 13.8, "partly_crystallised": false, "strongest_bragg_peak_of_the_cations": 0.205, "barriers_ev": {"electrons": 1.846, "holes": 1.741}, "r2scan_gap_at_one_k_point_ev": 2.153, "largest_force_left_ev_angstrom": 0.088, "structure_from_learned_potential": {"lattice_angstrom": [[9.228, 5.328, 0.0], [-9.228, 5.328, 0.0], [0.0, 0.0, 45.179]], "sites_fractional": [["Si", 0.0029, 0.5044, 0.6066], ["Si", 0.1719, 0.839, 0.6052], ["Si", 0.0011, 0.0011, 0.6057], ["Si", 0.1694, 0.3358, 0.6085], ["Si", 0.3355, 0.6664, 0.6065], ["Si", 0.3401, 0.1719, 0.607], ["Si", 0.5019, 0.5042, 0.6068], ["Si", 0.6686, 0.8348, 0.6069], ["Si", 0.503, 0.0026, 0.6073], ["Si", 0.671, 0.34, 0.6055], ["Si", 0.8351, 0.6702, 0.6068], ["Si", 0.8321, 0.1659, 0.6082], ["C", 0.1683, 0.669, 0.5926], ["C", 0.3377, 0.0045, 0.5928], ["C", 0.1704, 0.1687, 0.5938], ["C", 0.3344, 0.5006, 0.5929], ["C", 0.5019, 0.8356, 0.5935], ["C", 0.5034, 0.3371, 0.5924], ["C", 0.6688, 0.6687, 0.5925], ["C", 0.8351, 0.0027, 0.5926], ["C", 0.6682, 0.17, 0.5934], ["C", 0.8376, 0.5044, 0.593], ["C", 0.0027, 0.835, 0.5925], ["C", 0.0008, 0.3354, 0.5945], ["Si", 0.1666, 0.6666, 0.5507], ["Si", 0.3342, 0.001, 0.5507], ["Si", 0.1674, 0.1673, 0.5513], ["Si", 0.3334, 0.4999, 0.5511], ["Si", 0.5005, 0.8337, 0.5512], ["Si", 0.5003, 0.3338, 0.5507], ["Si", 0.6668, 0.667, 0.5509], ["Si", 0.8335, 0.0006, 0.551], ["Si", 0.6668, 0.1669, 0.5511], ["Si", 0.8341, 0.5008, 0.5507], ["Si", 0.0001, 0.8335, 0.5506], ["Si", 0.0002, 0.3336, 0.5516], ["C", 0.1667, 0.5, 0.537], ["C", 0.3333, 0.8333, 0.537], ["C", 0.1667, 1.0, 0.537], ["C", 0.3333, 0.3333, 0.537], ["C", 0.5, 0.6667, 0.537], ["C", 0.5, 0.1667, 0.537], ["C", 0.6667, 0.5, 0.537], ["C", 0.8333, 0.8333, 0.537], ["C", 0.6667, 1.0, 0.537], ["C", 0.8333, 0.3333, 0.537], ["C", 0.0, 0.6667, 0.537], ["C", 0.0, 0.1667, 0.537], ["Si", 0.1667, 0.5, 0.4951], ["Si", 0.3333, 0.8333, 0.4951], ["Si", 0.1667, 1.0, 0.4951], ["Si", 0.3333, 0.3333, 0.4951], ["Si", 0.5, 0.6667, 0.4951], ["Si", 0.5, 0.1667, 0.4951], ["Si", 0.6667, 0.5, 0.4951], ["Si", 0.8333, 0.8333, 0.4951], ["Si", 0.6667, 1.0, 0.4951], ["Si", 0.8333, 0.3333, 0.4951], ["Si", 0.0, 0.6667, 0.4951], ["Si", 0.0, 0.1667, 0.4951], ["C", 0.1667, 0.6667, 0.4812], ["C", 0.3333, 0.0, 0.4812], ["C", 0.1667, 0.1667, 0.4812], ["C", 0.3333, 0.5, 0.4812], ["C", 0.5, 0.8333, 0.4812], ["C", 0.5, 0.3333, 0.4812], ["C", 0.6667, 0.6667, 0.4812], ["C", 0.8333, 0.0, 0.4812], ["C", 0.6667, 0.1667, 0.4812], ["C", 0.8333, 0.5, 0.4812], ["C", 0.0, 0.8333, 0.4812], ["C", 0.0, 0.3333, 0.4812], ["Si", 0.1667, 0.6667, 0.4394], ["Si", 0.3333, 0.0, 0.4394], ["Si", 0.1667, 0.1667, 0.4394], ["Si", 0.3333, 0.5, 0.4394], ["Si", 0.5, 0.8333, 0.4394], ["Si", 0.5, 0.3333, 0.4394], ["Si", 0.6667, 0.6667, 0.4394], ["Si", 0.8333, 0.0, 0.4394], ["Si", 0.6667, 0.1667, 0.4394], ["Si", 0.8333, 0.5, 0.4394], ["Si", 0.0, 0.8333, 0.4394], ["Si", 0.0, 0.3333, 0.4394], ["C", 1.0, 0.5, 0.4256], ["C", 0.1667, 0.8333, 0.4256], ["C", 0.0, 0.0, 0.4256], ["C", 0.1667, 0.3333, 0.4256], ["C", 0.3333, 0.6667, 0.4256], ["C", 0.3333, 0.1667, 0.4256], ["C", 0.5, 0.5, 0.4256], ["C", 0.6667, 0.8333, 0.4256], ["C", 0.5, 1.0, 0.4256], ["C", 0.6667, 0.3333, 0.4256], ["C", 0.8333, 0.6667, 0.4256], ["C", 0.8333, 0.1667, 0.4256], ["Si", 1.0, 0.5, 0.3837], ["Si", 0.1667, 0.8333, 0.3837], ["Si", 0.0, 0.0, 0.3837], ["Si", 0.1667, 0.3333, 0.3837], ["Si", 0.3333, 0.6667, 0.3837], ["Si", 0.3333, 0.1667, 0.3837], ["Si", 0.5, 0.5, 0.3837], ["Si", 0.6667, 0.8333, 0.3837], ["Si", 0.5, 1.0, 0.3837], ["Si", 0.6667, 0.3333, 0.3837], ["Si", 0.8333, 0.6667, 0.3837], ["Si", 0.8333, 0.1667, 0.3837], ["C", 0.1667, 0.6667, 0.3697], ["C", 0.3333, 0.0, 0.3697], ["C", 0.1667, 0.1667, 0.3697], ["C", 0.3333, 0.5, 0.3697], ["C", 0.5, 0.8333, 0.3697], ["C", 0.5, 0.3333, 0.3697], ["C", 0.6667, 0.6667, 0.3697], ["C", 0.8333, 0.0, 0.3697], ["C", 0.6667, 0.1667, 0.3697], ["C", 0.8333, 0.5, 0.3697], ["C", 0.0, 0.8333, 0.3697], ["C", 0.0, 0.3333, 0.3697], ["H", 0.1667, 0.6667, 0.346], ["H", 0.3333, 0.0, 0.346], ["H", 0.1667, 0.1667, 0.346], ["H", 0.3333, 0.5, 0.346], ["H", 0.5, 0.8333, 0.346], ["H", 0.5, 0.3333, 0.346], ["H", 0.6667, 0.6667, 0.346], ["H", 0.8333, 0.0, 0.346], ["H", 0.6667, 0.1667, 0.346], ["H", 0.8333, 0.5, 0.346], ["H", 0.0, 0.8333, 0.346], ["H", 0.0, 0.3333, 0.346], ["Si", 0.9956, 0.4983, 0.0022], ["Si", 0.1692, 0.8311, 0.002], ["Si", 0.9941, 0.9967, 0.001], ["Si", 0.1577, 0.3256, 0.9992], ["Si", 0.3279, 0.6637, 0.0001], ["Si", 0.3276, 0.1614, 0.0006], ["Si", 0.4972, 0.5046, 0.0012], ["Si", 0.6627, 0.8314, 0.9993], ["Si", 0.4995, 0.0028, 0.9993], ["Si", 0.6669, 0.3378, 0.0006], ["Si", 0.8352, 0.6673, 0.0007], ["Si", 0.8289, 0.1617, 0.0011], ["C", 0.1644, 0.663, 0.0149], ["C", 0.3339, 0.9994, 0.0146], ["C", 0.162, 0.1636, 0.0139], ["C", 0.326, 0.4962, 0.0135], ["C", 0.4966, 0.832, 0.0127], ["C", 0.4959, 0.3335, 0.013], ["C", 0.6673, 0.6684, 0.0138], ["C", 0.8278, 0.9953, 0.0143], ["C", 0.6648, 0.1677, 0.0136], ["C", 0.8319, 0.5011, 0.0152], ["C", 0.0013, 0.8339, 0.0141], ["C", 0.9956, 0.3303, 0.014], ["Si", 0.1667, 0.666, 0.0565], ["Si", 0.3338, 0.0001, 0.0561], ["Si", 0.1659, 0.1663, 0.0559], ["Si", 0.3315, 0.499, 0.0557], ["Si", 0.4995, 0.8332, 0.0554], ["Si", 0.4992, 0.3334, 0.0556], ["Si", 0.6671, 0.6674, 0.0558], ["Si", 0.832, 0.9987, 0.0561], ["Si", 0.6662, 0.1668, 0.0557], ["Si", 0.833, 0.5002, 0.0565], ["Si", 0.0003, 0.8337, 0.0561], ["Si", 0.9994, 0.3327, 0.056], ["C", 0.1667, 0.5, 0.0695], ["C", 0.3333, 0.8333, 0.0695], ["C", 0.1667, 1.0, 0.0695], ["C", 0.3333, 0.3333, 0.0695], ["C", 0.5, 0.6667, 0.0695], ["C", 0.5, 0.1667, 0.0695], ["C", 0.6667, 0.5, 0.0695], ["C", 0.8333, 0.8333, 0.0695], ["C", 0.6667, 1.0, 0.0695], ["C", 0.8333, 0.3333, 0.0695], ["C", 0.0, 0.6667, 0.0695], ["C", 0.0, 0.1667, 0.0695], ["Si", 0.1667, 0.5, 0.1115], ["Si", 0.3333, 0.8333, 0.1115], ["Si", 0.1667, 1.0, 0.1115], ["Si", 0.3333, 0.3333, 0.1115], ["Si", 0.5, 0.6667, 0.1115], ["Si", 0.5, 0.1667, 0.1115], ["Si", 0.6667, 0.5, 0.1115], ["Si", 0.8333, 0.8333, 0.1115], ["Si", 0.6667, 1.0, 0.1115], ["Si", 0.8333, 0.3333, 0.1115], ["Si", 0.0, 0.6667, 0.1115], ["Si", 0.0, 0.1667, 0.1115], ["C", 0.1667, 0.6667, 0.1254], ["C", 0.3333, 0.0, 0.1254], ["C", 0.1667, 0.1667, 0.1254], ["C", 0.3333, 0.5, 0.1254], ["C", 0.5, 0.8333, 0.1254], ["C", 0.5, 0.3333, 0.1254], ["C", 0.6667, 0.6667, 0.1254], ["C", 0.8333, 0.0, 0.1254], ["C", 0.6667, 0.1667, 0.1254], ["C", 0.8333, 0.5, 0.1254], ["C", 0.0, 0.8333, 0.1254], ["C", 0.0, 0.3333, 0.1254], ["Si", 0.1667, 0.6667, 0.1672], ["Si", 0.3333, 0.0, 0.1672], ["Si", 0.1667, 0.1667, 0.1672], ["Si", 0.3333, 0.5, 0.1672], ["Si", 0.5, 0.8333, 0.1672], ["Si", 0.5, 0.3333, 0.1672], ["Si", 0.6667, 0.6667, 0.1672], ["Si", 0.8333, 0.0, 0.1672], ["Si", 0.6667, 0.1667, 0.1672], ["Si", 0.8333, 0.5, 0.1672], ["Si", 0.0, 0.8333, 0.1672], ["Si", 0.0, 0.3333, 0.1672], ["C", 1.0, 0.5, 0.181], ["C", 0.1667, 0.8333, 0.181], ["C", 0.0, 0.0, 0.181], ["C", 0.1667, 0.3333, 0.181], ["C", 0.3333, 0.6667, 0.181], ["C", 0.3333, 0.1667, 0.181], ["C", 0.5, 0.5, 0.181], ["C", 0.6667, 0.8333, 0.181], ["C", 0.5, 1.0, 0.181], ["C", 0.6667, 0.3333, 0.181], ["C", 0.8333, 0.6667, 0.181], ["C", 0.8333, 0.1667, 0.181], ["Si", 1.0, 0.5, 0.2229], ["Si", 0.1667, 0.8333, 0.2229], ["Si", 0.0, 0.0, 0.2229], ["Si", 0.1667, 0.3333, 0.2229], ["Si", 0.3333, 0.6667, 0.2229], ["Si", 0.3333, 0.1667, 0.2229], ["Si", 0.5, 0.5, 0.2229], ["Si", 0.6667, 0.8333, 0.2229], ["Si", 0.5, 1.0, 0.2229], ["Si", 0.6667, 0.3333, 0.2229], ["Si", 0.8333, 0.6667, 0.2229], ["Si", 0.8333, 0.1667, 0.2229], ["C", 0.1667, 0.6667, 0.2369], ["C", 0.3333, 0.0, 0.2369], ["C", 0.1667, 0.1667, 0.2369], ["C", 0.3333, 0.5, 0.2369], ["C", 0.5, 0.8333, 0.2369], ["C", 0.5, 0.3333, 0.2369], ["C", 0.6667, 0.6667, 0.2369], ["C", 0.8333, 0.0, 0.2369], ["C", 0.6667, 0.1667, 0.2369], ["C", 0.8333, 0.5, 0.2369], ["C", 0.0, 0.8333, 0.2369], ["C", 0.0, 0.3333, 0.2369], ["H", 0.1667, 0.6667, 0.2606], ["H", 0.3333, 0.0, 0.2606], ["H", 0.1667, 0.1667, 0.2606], ["H", 0.3333, 0.5, 0.2606], ["H", 0.5, 0.8333, 0.2606], ["H", 0.5, 0.3333, 0.2606], ["H", 0.6667, 0.6667, 0.2606], ["H", 0.8333, 0.0, 0.2606], ["H", 0.6667, 0.1667, 0.2606], ["H", 0.8333, 0.5, 0.2606], ["H", 0.0, 0.8333, 0.2606], ["H", 0.0, 0.3333, 0.2606], ["O", 0.192, 0.8419, 0.6421], ["La", 0.0304, 0.8046, 0.7189], ["O", 0.4963, 0.5341, 0.9657], ["O", 0.4896, 0.1657, 0.7438], ["O", 0.8287, 0.1455, 0.9649], ["O", 0.9966, 0.6636, 0.9226], ["Al", 0.8044, 0.9685, 0.7205], ["O", 0.852, 0.8541, 0.9162], ["O", 0.2117, 0.4182, 0.8683], ["O", 0.975, 0.9873, 0.9641], ["Al", 0.8096, 0.1064, 0.8809], ["O", 0.4695, 0.121, 0.9169], ["Al", 0.1602, 0.6529, 0.9409], ["O", 0.1518, 0.5524, 0.8069], ["O", 0.2769, 0.2459, 0.7215], ["Al", 0.5528, 0.8398, 0.7661], ["Al", 0.678, 0.1225, 0.6711], ["O", 0.6796, 0.8317, 0.6426], ["Al", 0.9682, 0.8143, 0.9386], ["Al", 0.842, 0.9623, 0.8225], ["Al", 0.315, 0.9786, 0.9389], ["O", 0.2528, 0.7849, 0.69], ["O", 0.7509, 0.4346, 0.8499], ["O", 0.3179, 0.6589, 0.6421], ["O", 0.7616, 0.6806, 0.8624], ["O", 0.0059, 0.5289, 0.6452], ["O", 0.9884, 0.9829, 0.6421], ["O", 0.1528, 0.6954, 0.7463], ["O", 0.4967, 0.0861, 0.6927], ["Al", 0.76, 0.2812, 0.8436], ["O", 0.3113, 0.5769, 0.7164], ["O", 0.1866, 0.8203, 0.9661], ["O", 0.6778, 0.3652, 0.6429], ["O", 0.2569, 0.2415, 0.9112], ["La", 0.7674, 0.6194, 0.8057], ["O", 0.4434, 0.6665, 0.7801], ["Al", 0.8123, 0.982, 0.9373], ["Al", 0.9772, 0.3042, 0.9392], ["Al", 0.4901, 0.6994, 0.8177], ["O", 0.8673, 0.8812, 0.6947], ["O", 0.3135, 0.1435, 0.9647], ["O", 0.2667, 0.2147, 0.8293], ["Al", 0.8401, 0.4594, 0.6687], ["O", 0.5001, 0.0158, 0.9627], ["Al", 0.0811, 0.4539, 0.8804], ["O", 0.3257, 0.6626, 0.9623], ["O", 0.8917, 0.4999, 0.7788], ["O", 0.2419, 0.3252, 0.7728], ["Al", 0.6841, 0.5051, 0.8757], ["Al", 0.6333, 0.1321, 0.9318], ["O", 0.9659, 0.9048, 0.8185], ["Al", 0.744, 0.1385, 0.7867], ["La", 0.4808, 0.3572, 0.9306], ["Al", 0.2985, 0.7266, 0.7235], ["O", 0.8848, 0.1282, 0.8053], ["O", 0.6916, 0.0191, 0.7009], ["Al", 0.5729, 0.0579, 0.7267], ["O", 0.2674, 0.8105, 0.9154], ["Al", 0.2107, 0.7008, 0.8307], ["O", 0.6791, 0.3602, 0.965], ["O", 0.6942, 0.2435, 0.8076], ["Al", 0.1828, 0.6784, 0.6576], ["La", 0.428, 0.2149, 0.7935], ["O", 0.2375, 0.0269, 0.6929], ["Al", 0.4003, 0.4982, 0.8741], ["Al", 0.8269, 0.8288, 0.6579], ["Al", 0.4854, 0.6685, 0.9435], ["La", 0.748, 0.397, 0.7379], ["Al", 0.5135, 0.3537, 0.6585], ["O", 0.1201, 0.6306, 0.8658], ["O", 0.8659, 0.9946, 0.8628], ["O", 0.9685, 0.1477, 0.9195], ["La", 0.2841, 0.1163, 0.87], ["O", 0.0632, 0.8671, 0.8742], ["O", 0.5009, 0.4935, 0.6427], ["O", 0.7183, 0.4945, 0.9129], ["O", 0.1288, 0.2973, 0.963], ["La", 0.1465, 0.3313, 0.8173], ["O", 0.6529, 0.8297, 0.9613], ["Al", 0.886, 0.8465, 0.8766], ["O", 0.1645, 0.3269, 0.6441], ["O", 0.7328, 0.1637, 0.7494], ["O", 0.8859, 0.5795, 0.6987], ["O", 0.6659, 0.0919, 0.8564], ["O", 0.4542, 0.8778, 0.7393], ["O", 0.9391, 0.766, 0.7661], ["O", 0.814, 0.156, 0.6439], ["O", 0.1342, 0.778, 0.8067], ["O", 0.4574, 0.5992, 0.9085], ["O", 0.5964, 0.4538, 0.7729], ["O", 0.1412, 0.9698, 0.9278], ["La", 0.1055, 0.1629, 0.6798], ["O", 0.4914, 0.3958, 0.8777], ["Al", 0.1139, 0.7545, 0.8913], ["O", 0.3641, 0.1831, 0.644], ["Al", 0.1257, 0.1344, 0.9365], ["O", 0.1818, 0.042, 0.7696], ["O", 0.9871, 0.1006, 0.731], ["O", 0.5233, 0.3568, 0.6967], ["O", 0.838, 0.6787, 0.6434], ["O", 0.4026, 0.7927, 0.8356], ["Al", 0.0686, 0.8905, 0.7908], ["Al", 0.8327, 0.4815, 0.9388], ["Al", 0.3986, 0.1784, 0.7114], ["O", 0.915, 0.2994, 0.8664], ["O", 0.8104, 0.3034, 0.9262], ["O", 0.9967, 0.5029, 0.9654], ["O", 0.853, 0.6714, 0.9647], ["O", 0.6959, 0.0213, 0.9137], ["O", 0.0975, 0.4778, 0.9191], ["Al", 0.1498, 0.1695, 0.7507], ["O", 0.7773, 0.2989, 0.6888], ["O", 0.443, 0.5461, 0.8369], ["La", 0.4322, 0.4974, 0.7392], ["O", 0.7038, 0.8558, 0.7492], ["Al", 0.075, 0.6215, 0.7802], ["Al", 0.5185, 0.9868, 0.8308], ["Al", 0.34, 0.9714, 0.669], ["O", 0.6785, 0.805, 0.8165], ["O", 0.5805, 0.9703, 0.7946], ["O", 0.5028, 0.0104, 0.644], ["O", 0.4064, 0.0592, 0.8336]]}, "structure_after_r2scan": {"lattice_angstrom": [[9.228, 5.328, 0.0], [-9.228, 5.328, 0.0], [0.0, 0.0, 45.179]], "sites_fractional": [["Si", 0.0023, 0.5031, 0.6063], ["Si", 0.1718, 0.8376, 0.6053], ["Si", 0.0009, 0.0006, 0.6056], ["Si", 0.1684, 0.3345, 0.6081], ["Si", 0.3351, 0.6652, 0.6062], ["Si", 0.3396, 0.1719, 0.6066], ["Si", 0.5021, 0.5037, 0.6063], ["Si", 0.669, 0.8341, 0.6068], ["Si", 0.5024, 0.0016, 0.6068], ["Si", 0.6709, 0.3391, 0.6051], ["Si", 0.8347, 0.6694, 0.6065], ["Si", 0.8314, 0.1651, 0.6076], ["C", 0.1679, 0.6682, 0.5923], ["C", 0.337, 0.0039, 0.5927], ["C", 0.1698, 0.168, 0.5935], ["C", 0.3342, 0.4999, 0.5926], ["C", 0.5018, 0.8346, 0.5933], ["C", 0.5036, 0.3366, 0.592], ["C", 0.6686, 0.6682, 0.5921], ["C", 0.8351, 0.0021, 0.5923], ["C", 0.6675, 0.1694, 0.5929], ["C", 0.8373, 0.5037, 0.5927], ["C", 0.0032, 0.8345, 0.5924], ["C", 0.0003, 0.3347, 0.5941], ["Si", 0.1665, 0.6664, 0.5507], ["Si", 0.334, 0.0009, 0.5509], ["Si", 0.1673, 0.167, 0.5513], ["Si", 0.3334, 0.4997, 0.5511], ["Si", 0.5005, 0.8334, 0.5513], ["Si", 0.5003, 0.3336, 0.5506], ["Si", 0.6668, 0.6669, 0.5509], ["Si", 0.8335, 0.0004, 0.551], ["Si", 0.6665, 0.1669, 0.5511], ["Si", 0.8341, 0.5008, 0.5507], ["Si", 0.0003, 0.8333, 0.5508], ["Si", 0.0, 0.3335, 0.5516], ["C", 0.1667, 0.5, 0.537], ["C", 0.3333, 0.8333, 0.537], ["C", 0.1667, 1.0, 0.537], ["C", 0.3333, 0.3333, 0.537], ["C", 0.5, 0.6667, 0.537], ["C", 0.5, 0.1667, 0.537], ["C", 0.6667, 0.5, 0.537], ["C", 0.8333, 0.8333, 0.537], ["C", 0.6667, 1.0, 0.537], ["C", 0.8333, 0.3333, 0.537], ["C", 0.0, 0.6667, 0.537], ["C", 0.0, 0.1667, 0.537], ["Si", 0.1667, 0.5, 0.4951], ["Si", 0.3333, 0.8333, 0.4951], ["Si", 0.1667, 1.0, 0.4951], ["Si", 0.3333, 0.3333, 0.4951], ["Si", 0.5, 0.6667, 0.4951], ["Si", 0.5, 0.1667, 0.4951], ["Si", 0.6667, 0.5, 0.4951], ["Si", 0.8333, 0.8333, 0.4951], ["Si", 0.6667, 1.0, 0.4951], ["Si", 0.8333, 0.3333, 0.4951], ["Si", 0.0, 0.6667, 0.4951], ["Si", 0.0, 0.1667, 0.4951], ["C", 0.1667, 0.6667, 0.4812], ["C", 0.3333, 0.0, 0.4812], ["C", 0.1667, 0.1667, 0.4812], ["C", 0.3333, 0.5, 0.4812], ["C", 0.5, 0.8333, 0.4812], ["C", 0.5, 0.3333, 0.4812], ["C", 0.6667, 0.6667, 0.4812], ["C", 0.8333, 0.0, 0.4812], ["C", 0.6667, 0.1667, 0.4812], ["C", 0.8333, 0.5, 0.4812], ["C", 0.0, 0.8333, 0.4812], ["C", 0.0, 0.3333, 0.4812], ["Si", 0.1667, 0.6667, 0.4394], ["Si", 0.3333, 0.0, 0.4394], ["Si", 0.1667, 0.1667, 0.4394], ["Si", 0.3333, 0.5, 0.4394], ["Si", 0.5, 0.8333, 0.4394], ["Si", 0.5, 0.3333, 0.4394], ["Si", 0.6667, 0.6667, 0.4394], ["Si", 0.8333, 0.0, 0.4394], ["Si", 0.6667, 0.1667, 0.4394], ["Si", 0.8333, 0.5, 0.4394], ["Si", 0.0, 0.8333, 0.4394], ["Si", 0.0, 0.3333, 0.4394], ["C", 1.0, 0.5, 0.4256], ["C", 0.1667, 0.8333, 0.4256], ["C", 0.0, 0.0, 0.4256], ["C", 0.1667, 0.3333, 0.4256], ["C", 0.3333, 0.6667, 0.4256], ["C", 0.3333, 0.1667, 0.4256], ["C", 0.5, 0.5, 0.4256], ["C", 0.6667, 0.8333, 0.4256], ["C", 0.5, 1.0, 0.4256], ["C", 0.6667, 0.3333, 0.4256], ["C", 0.8333, 0.6667, 0.4256], ["C", 0.8333, 0.1667, 0.4256], ["Si", 1.0, 0.5, 0.3837], ["Si", 0.1667, 0.8333, 0.3837], ["Si", 0.0, 0.0, 0.3837], ["Si", 0.1667, 0.3333, 0.3837], ["Si", 0.3333, 0.6667, 0.3837], ["Si", 0.3333, 0.1667, 0.3837], ["Si", 0.5, 0.5, 0.3837], ["Si", 0.6667, 0.8333, 0.3837], ["Si", 0.5, 1.0, 0.3837], ["Si", 0.6667, 0.3333, 0.3837], ["Si", 0.8333, 0.6667, 0.3837], ["Si", 0.8333, 0.1667, 0.3837], ["C", 0.1667, 0.6667, 0.3697], ["C", 0.3333, 0.0, 0.3697], ["C", 0.1667, 0.1667, 0.3697], ["C", 0.3333, 0.5, 0.3697], ["C", 0.5, 0.8333, 0.3697], ["C", 0.5, 0.3333, 0.3697], ["C", 0.6667, 0.6667, 0.3697], ["C", 0.8333, 0.0, 0.3697], ["C", 0.6667, 0.1667, 0.3697], ["C", 0.8333, 0.5, 0.3697], ["C", 0.0, 0.8333, 0.3697], ["C", 0.0, 0.3333, 0.3697], ["H", 0.1667, 0.6667, 0.346], ["H", 0.3333, 0.0, 0.346], ["H", 0.1667, 0.1667, 0.346], ["H", 0.3333, 0.5, 0.346], ["H", 0.5, 0.8333, 0.346], ["H", 0.5, 0.3333, 0.346], ["H", 0.6667, 0.6667, 0.346], ["H", 0.8333, 0.0, 0.346], ["H", 0.6667, 0.1667, 0.346], ["H", 0.8333, 0.5, 0.346], ["H", 0.0, 0.8333, 0.346], ["H", 0.0, 0.3333, 0.346], ["Si", 0.9957, 0.4973, 0.0019], ["Si", 0.169, 0.8302, 0.0016], ["Si", 0.9945, 0.9959, 0.0008], ["Si", 0.1582, 0.325, 0.9989], ["Si", 0.3284, 0.6629, 0.9998], ["Si", 0.3274, 0.1605, 0.0002], ["Si", 0.4973, 0.5034, 0.0009], ["Si", 0.6628, 0.8304, 0.9991], ["Si", 0.4995, 0.0017, 0.9989], ["Si", 0.667, 0.3368, 0.0003], ["Si", 0.8353, 0.6661, 0.0004], ["Si", 0.8294, 0.1609, 0.0007], ["C", 0.1645, 0.6623, 0.0147], ["C", 0.3338, 0.9985, 0.0144], ["C", 0.1623, 0.1629, 0.0139], ["C", 0.3264, 0.4956, 0.0134], ["C", 0.4969, 0.8314, 0.0126], ["C", 0.4959, 0.3326, 0.0128], ["C", 0.6674, 0.6673, 0.0137], ["C", 0.8281, 0.9946, 0.0143], ["C", 0.6651, 0.1667, 0.0134], ["C", 0.8321, 0.5001, 0.0151], ["C", 0.0014, 0.8331, 0.014], ["C", 0.9959, 0.3298, 0.0139], ["Si", 0.1666, 0.6657, 0.0562], ["Si", 0.3338, 0.9999, 0.0559], ["Si", 0.1659, 0.1661, 0.0557], ["Si", 0.3313, 0.4987, 0.0555], ["Si", 0.4995, 0.833, 0.0552], ["Si", 0.4991, 0.3332, 0.0553], ["Si", 0.6673, 0.6673, 0.0556], ["Si", 0.8319, 0.9984, 0.0559], ["Si", 0.6662, 0.1666, 0.0555], ["Si", 0.833, 0.5, 0.0562], ["Si", 0.0004, 0.8335, 0.0558], ["Si", 0.9994, 0.3326, 0.0558], ["C", 0.1667, 0.5, 0.0695], ["C", 0.3333, 0.8333, 0.0695], ["C", 0.1667, 1.0, 0.0695], ["C", 0.3333, 0.3333, 0.0695], ["C", 0.5, 0.6667, 0.0695], ["C", 0.5, 0.1667, 0.0695], ["C", 0.6667, 0.5, 0.0695], ["C", 0.8333, 0.8333, 0.0695], ["C", 0.6667, 1.0, 0.0695], ["C", 0.8333, 0.3333, 0.0695], ["C", 0.0, 0.6667, 0.0695], ["C", 0.0, 0.1667, 0.0695], ["Si", 0.1667, 0.5, 0.1115], ["Si", 0.3333, 0.8333, 0.1115], ["Si", 0.1667, 1.0, 0.1115], ["Si", 0.3333, 0.3333, 0.1115], ["Si", 0.5, 0.6667, 0.1115], ["Si", 0.5, 0.1667, 0.1115], ["Si", 0.6667, 0.5, 0.1115], ["Si", 0.8333, 0.8333, 0.1115], ["Si", 0.6667, 1.0, 0.1115], ["Si", 0.8333, 0.3333, 0.1115], ["Si", 0.0, 0.6667, 0.1115], ["Si", 0.0, 0.1667, 0.1115], ["C", 0.1667, 0.6667, 0.1254], ["C", 0.3333, 0.0, 0.1254], ["C", 0.1667, 0.1667, 0.1254], ["C", 0.3333, 0.5, 0.1254], ["C", 0.5, 0.8333, 0.1254], ["C", 0.5, 0.3333, 0.1254], ["C", 0.6667, 0.6667, 0.1254], ["C", 0.8333, 0.0, 0.1254], ["C", 0.6667, 0.1667, 0.1254], ["C", 0.8333, 0.5, 0.1254], ["C", 0.0, 0.8333, 0.1254], ["C", 0.0, 0.3333, 0.1254], ["Si", 0.1667, 0.6667, 0.1672], ["Si", 0.3333, 0.0, 0.1672], ["Si", 0.1667, 0.1667, 0.1672], ["Si", 0.3333, 0.5, 0.1672], ["Si", 0.5, 0.8333, 0.1672], ["Si", 0.5, 0.3333, 0.1672], ["Si", 0.6667, 0.6667, 0.1672], ["Si", 0.8333, 0.0, 0.1672], ["Si", 0.6667, 0.1667, 0.1672], ["Si", 0.8333, 0.5, 0.1672], ["Si", 0.0, 0.8333, 0.1672], ["Si", 0.0, 0.3333, 0.1672], ["C", 1.0, 0.5, 0.181], ["C", 0.1667, 0.8333, 0.181], ["C", 0.0, 0.0, 0.181], ["C", 0.1667, 0.3333, 0.181], ["C", 0.3333, 0.6667, 0.181], ["C", 0.3333, 0.1667, 0.181], ["C", 0.5, 0.5, 0.181], ["C", 0.6667, 0.8333, 0.181], ["C", 0.5, 1.0, 0.181], ["C", 0.6667, 0.3333, 0.181], ["C", 0.8333, 0.6667, 0.181], ["C", 0.8333, 0.1667, 0.181], ["Si", 1.0, 0.5, 0.2229], ["Si", 0.1667, 0.8333, 0.2229], ["Si", 0.0, 0.0, 0.2229], ["Si", 0.1667, 0.3333, 0.2229], ["Si", 0.3333, 0.6667, 0.2229], ["Si", 0.3333, 0.1667, 0.2229], ["Si", 0.5, 0.5, 0.2229], ["Si", 0.6667, 0.8333, 0.2229], ["Si", 0.5, 1.0, 0.2229], ["Si", 0.6667, 0.3333, 0.2229], ["Si", 0.8333, 0.6667, 0.2229], ["Si", 0.8333, 0.1667, 0.2229], ["C", 0.1667, 0.6667, 0.2369], ["C", 0.3333, 0.0, 0.2369], ["C", 0.1667, 0.1667, 0.2369], ["C", 0.3333, 0.5, 0.2369], ["C", 0.5, 0.8333, 0.2369], ["C", 0.5, 0.3333, 0.2369], ["C", 0.6667, 0.6667, 0.2369], ["C", 0.8333, 0.0, 0.2369], ["C", 0.6667, 0.1667, 0.2369], ["C", 0.8333, 0.5, 0.2369], ["C", 0.0, 0.8333, 0.2369], ["C", 0.0, 0.3333, 0.2369], ["H", 0.1667, 0.6667, 0.2606], ["H", 0.3333, 0.0, 0.2606], ["H", 0.1667, 0.1667, 0.2606], ["H", 0.3333, 0.5, 0.2606], ["H", 0.5, 0.8333, 0.2606], ["H", 0.5, 0.3333, 0.2606], ["H", 0.6667, 0.6667, 0.2606], ["H", 0.8333, 0.0, 0.2606], ["H", 0.6667, 0.1667, 0.2606], ["H", 0.8333, 0.5, 0.2606], ["H", 0.0, 0.8333, 0.2606], ["H", 0.0, 0.3333, 0.2606], ["O", 0.1939, 0.8378, 0.6421], ["La", 0.0384, 0.802, 0.7191], ["O", 0.4957, 0.532, 0.9654], ["O", 0.4999, 0.1632, 0.7434], ["O", 0.8313, 0.1441, 0.9646], ["O", 0.9976, 0.6602, 0.9222], ["Al", 0.8134, 0.9658, 0.7203], ["O", 0.8534, 0.8509, 0.9162], ["O", 0.2161, 0.4185, 0.868], ["O", 0.9762, 0.9859, 0.9638], ["Al", 0.8159, 0.1032, 0.881], ["O", 0.4701, 0.1174, 0.9164], ["Al", 0.1607, 0.6497, 0.9408], ["O", 0.1613, 0.5495, 0.8069], ["O", 0.2862, 0.2403, 0.7219], ["Al", 0.5617, 0.8372, 0.7663], ["Al", 0.6823, 0.1194, 0.6712], ["O", 0.6824, 0.8317, 0.6423], ["Al", 0.9701, 0.8116, 0.9384], ["Al", 0.8474, 0.9577, 0.8224], ["Al", 0.3154, 0.9751, 0.9387], ["O", 0.2555, 0.7778, 0.6901], ["O", 0.7484, 0.4259, 0.8498], ["O", 0.3163, 0.6556, 0.6417], ["O", 0.7665, 0.6767, 0.8623], ["O", 0.0048, 0.5255, 0.6447], ["O", 0.989, 0.9829, 0.6419], ["O", 0.16, 0.6873, 0.746], ["O", 0.5033, 0.0785, 0.6927], ["Al", 0.7641, 0.2762, 0.8435], ["O", 0.325, 0.5754, 0.7156], ["O", 0.1864, 0.8184, 0.9657], ["O", 0.6789, 0.3646, 0.6424], ["O", 0.2587, 0.2393, 0.9106], ["La", 0.7776, 0.6165, 0.8061], ["O", 0.4524, 0.6637, 0.78], ["Al", 0.8147, 0.9796, 0.9374], ["Al", 0.9782, 0.3011, 0.939], ["Al", 0.4962, 0.6933, 0.8179], ["O", 0.8699, 0.8728, 0.6948], ["O", 0.3115, 0.1422, 0.9643], ["O", 0.2747, 0.2101, 0.8288], ["Al", 0.8399, 0.4555, 0.6687], ["O", 0.4999, 0.0139, 0.9624], ["Al", 0.0843, 0.4513, 0.8803], ["O", 0.3262, 0.6609, 0.962], ["O", 0.9008, 0.4964, 0.7794], ["O", 0.2412, 0.3208, 0.7724], ["Al", 0.687, 0.5013, 0.8756], ["Al", 0.6339, 0.1283, 0.931], ["O", 0.9704, 0.8999, 0.8176], ["Al", 0.751, 0.135, 0.7867], ["La", 0.4821, 0.356, 0.9303], ["Al", 0.3068, 0.7214, 0.7234], ["O", 0.8918, 0.1233, 0.8049], ["O", 0.7013, 0.0167, 0.7005], ["Al", 0.5825, 0.0545, 0.7267], ["O", 0.2683, 0.8069, 0.9151], ["Al", 0.2178, 0.6969, 0.8307], ["O", 0.6804, 0.3596, 0.9647], ["O", 0.7009, 0.2402, 0.8073], ["Al", 0.1813, 0.6726, 0.6577], ["La", 0.4382, 0.209, 0.7936], ["O", 0.2468, 0.0242, 0.6923], ["Al", 0.4036, 0.4957, 0.874], ["Al", 0.829, 0.828, 0.6579], ["Al", 0.4864, 0.6666, 0.9434], ["La", 0.7588, 0.395, 0.7387], ["Al", 0.5151, 0.3545, 0.6581], ["O", 0.1222, 0.6268, 0.8654], ["O", 0.8719, 0.9915, 0.8626], ["O", 0.9702, 0.145, 0.919], ["La", 0.2905, 0.1116, 0.8698], ["O", 0.0658, 0.8631, 0.8739], ["O", 0.5038, 0.494, 0.642], ["O", 0.7203, 0.4914, 0.9128], ["O", 0.1302, 0.2965, 0.9628], ["La", 0.1519, 0.3259, 0.8176], ["O", 0.6538, 0.8282, 0.9612], ["Al", 0.889, 0.8429, 0.8769], ["O", 0.1625, 0.324, 0.6437], ["O", 0.7425, 0.1614, 0.7493], ["O", 0.8916, 0.5775, 0.6984], ["O", 0.6724, 0.0871, 0.8561], ["O", 0.4628, 0.8735, 0.739], ["O", 0.9498, 0.7612, 0.7659], ["O", 0.8113, 0.1544, 0.643], ["O", 0.1429, 0.7748, 0.8063], ["O", 0.4611, 0.5972, 0.9084], ["O", 0.6057, 0.4508, 0.7733], ["O", 0.1423, 0.9673, 0.9274], ["La", 0.1202, 0.1641, 0.6791], ["O", 0.4942, 0.3928, 0.8778], ["Al", 0.1148, 0.7496, 0.891], ["O", 0.3637, 0.1868, 0.6434], ["Al", 0.1289, 0.1327, 0.9363], ["O", 0.1905, 0.0378, 0.7692], ["O", 0.9974, 0.0976, 0.7297], ["O", 0.5287, 0.3527, 0.696], ["O", 0.8382, 0.6783, 0.6428], ["O", 0.4092, 0.787, 0.8355], ["Al", 0.0774, 0.8876, 0.7908], ["Al", 0.8338, 0.4785, 0.9387], ["Al", 0.4083, 0.1747, 0.7112], ["O", 0.9198, 0.296, 0.8662], ["O", 0.8113, 0.3003, 0.9258], ["O", 0.997, 0.501, 0.9651], ["O", 0.8549, 0.67, 0.9644], ["O", 0.698, 0.0178, 0.9135], ["O", 0.0993, 0.4748, 0.919], ["Al", 0.1566, 0.1646, 0.7505], ["O", 0.78, 0.296, 0.6885], ["O", 0.4473, 0.539, 0.8367], ["La", 0.4384, 0.4925, 0.7405], ["O", 0.7138, 0.8568, 0.7493], ["Al", 0.084, 0.6182, 0.7803], ["Al", 0.5247, 0.9803, 0.8309], ["Al", 0.3454, 0.9628, 0.6693], ["O", 0.6839, 0.8009, 0.8164], ["O", 0.5864, 0.9681, 0.7944], ["O", 0.5018, 0.0077, 0.6434], ["O", 0.412, 0.052, 0.8336]]}, "definitions": "The barrier for holes is the channel's valence edge less the insulator's, and that for electrons is the insulator's conduction edge less the channel's. By our own rule, the glass's valence edge passes over one filled level for every 20 anions, which in oxides usually puts it 0.2 to 0.7 eV under the highest, and with nitrogen can put it further. Its conduction edge passes over up to as many empty levels that are spread over fewer than ten atoms.", "run_times": ["r²SCAN and HSE06 on the channel's crystal (8 atoms): 8 s on 16 vCPUs (Intel Xeon).", "melt, quench and vibrations of the glass with PET-MAD, 6 runs (115 atoms): 1,783 to 2,730 s each on 4 vCPUs (AMD EPYC).", "r²SCAN relaxation of the glass in the DFT code, 6 runs (115 atoms): 101 to 402 s each on 16 vCPUs (AMD EPYC, Intel Xeon).", "levels of the glass in the DFT code, once with HSE06 and twice with dielectric-dependent PBE0, 6 runs (115 atoms): 206 to 384 s each on 16 vCPUs (AMD EPYC, Intel Xeon).", "melt and quench of the insulator on the channel with PET-MAD, 10 runs (290 atoms): 1,241 to 2,202 s each on 16 vCPUs (AMD EPYC).", "r²SCAN relaxation of the stack in the DFT code, 10 runs (386 atoms): 205 to 325 s each on 16 vCPUs (AMD EPYC, Intel Xeon)."]}